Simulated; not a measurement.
{"formula": "InGa7O12", "space_group": "P-1", "property": "core-level binding energy in X-ray photoemission", "of": {"line": "Ga 2p3/2"}, "method": {"name": "HSE06 without the valence electrons' spin–orbit coupling, with a core electron taken out of one atom in a supercell of 80 atoms, and the valence electrons relaxed (ΔSCF)", "program": "dft", "known_error": "In our tests without moments, this calculation in HSE06 put 15 measured lines of elements past Ti too low by 0.4 to 2.8 eV, so only differences between one element's crystals should be set against measurements."}, "notes": ["The hole leaves the supercell charged. The DFT code adds 0.53 eV for its periodic images, with the electrons' permittivity of 3.7 to 3.9 that it gives in r²SCAN.", "Counted from the valence band's top, an energy tells as much of that top as of the atom's charge, and a spectrum that is counted from the Fermi level would lie higher.", "The sites of Ga are numbered as the structure lists them, and a value without a site is the mean over its atoms.", "The energies are the calculation's own, with no measured line to set their scale. In the supercell, the DFT code's search for a lower state of the electrons was off. Satellites, vibrations and surfaces are left out.", "The remaining notes are on the crystal's structure and ground state.", "The gap in r²SCAN is typically 20 to 30% too narrow, by our tests."], "structure": {"cell": {"a": 7.648, "b": 7.747, "c": 8.508, "alpha": 72.23, "beta": 75.52, "gamma": 67.08}, "sites": [["In", "2i", 0.0227, 0.2895, 0.2882], ["Ga", "2i", 0.0923, 0.0959, 0.7071], ["Ga", "2i", 0.1645, 0.6662, 0.0469], ["Ga", "2i", 0.2274, 0.4593, 0.4589], ["Ga", "2i", 0.2801, 0.0402, 0.0355], ["Ga", "2i", 0.3498, 0.8414, 0.4509], ["Ga", "2i", 0.4175, 0.4071, 0.7948], ["Ga", "2i", 0.4774, 0.2107, 0.2099], ["O", "2i", 0.0352, 0.3173, 0.536], ["O", "2i", 0.0561, 0.2724, 0.0384], ["O", "2i", 0.1259, 0.8711, 0.1334], ["O", "2i", 0.1369, 0.8988, 0.6093], ["O", "2i", 0.2163, 0.4606, 0.6877], ["O", "2i", 0.2259, 0.4456, 0.2201], ["O", "2i", 0.3023, 0.0197, 0.8104], ["O", "2i", 0.3021, 0.0537, 0.2687], ["O", "2i", 0.3708, 0.6182, 0.8786], ["O", "2i", 0.3724, 0.6361, 0.3702], ["O", "2i", 0.4452, 0.2248, 0.4411], ["O", "2i", 0.4649, 0.1912, 0.973]], "relaxed_in": "r²SCAN", "starting_structure": "an ordered model of a disordered alloy, made by putting other elements into a structure from the Materials Project or the Crystallography Open Database and relaxing it with the learned potential PET-OMat"}, "values": {"binding_energy_from_the_valence_band_top_eV": 1111.85, "binding_energy_from_the_valence_band_top_by_site_eV": {"Ga1": 1111.85, "Ga2": 1111.91, "Ga3": 1111.77, "Ga4": 1111.81, "Ga5": 1111.88, "Ga6": 1111.89, "Ga7": 1111.86}, "counted_from": "the valence band's top"}, "ground_state": {"method": "r²SCAN", "program": "dft", "energy_above_hull_meV_per_atom": 7, "magnetic_order": "none"}, "notes_on_the_results": {"notes": ["The same calculation in plain r²SCAN gives a mean of 1118.09 eV. Part of that difference is the core's own, and alike in all of the element's crystals."]}, "run_times": {"this_property": ["HSE06 single point (40 atoms, 12 k-points): 37 s on 16 vCPUs (AMD EPYC).", "r²SCAN DFPT permittivity and Born charges with their ground state (40 atoms, 48 k-points, further k-points of its own for the field's response): 3.6 min on 16 vCPUs (AMD EPYC).", "pydefect, image-charge correction: 3 s on 4 vCPUs (AMD EPYC).", "HSE06 ΔSCF core-level binding energy from a ground state and a spin-polarised core-hole run, 7 runs (80 atoms, 6 k-points): 20 to 31 min each on 32 vCPUs (AMD EPYC), summing to 3.0 h.", "r²SCAN single point (40 atoms, 12 k-points): 33 s on 4 vCPUs (Intel Xeon).", "r²SCAN ΔSCF core-level binding energy from a ground state and a spin-polarised core-hole run, 7 runs (80 atoms, 6 k-points): 94 s to 2.1 min each on 16 vCPUs (AMD EPYC), summing to 13 min.", "Together these used 99 vCPU-hours."]}}